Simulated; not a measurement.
{"formula": "CeH2Cl6", "space_group": "C2/c", "property": "effective masses", "method": {"name": "r²SCAN+rVV10 without spin–orbit coupling or phonons, as the bare bands' conductivity masses, averaged over each edge's carriers at 300 K", "program": "The DFT code and BoltzTraP2 26.3.1"}, "notes": ["A carrier's mass is the harmonic mean over directions.", "The distance to the next band is the least at one k-point, among the states within 0.1 eV of the edge.", "Values are capped at 50 mₑ. A heavier mass is only rough, and the interpolation's noise can make it far too light.", "Coordinates of k are in the reciprocal axes of the conventional cell.", "The remaining notes are on the crystal's structure and ground state.", "The gap of a halide in r²SCAN+rVV10 is typically 25 to 35% too narrow, by our tests."], "caution": "Some of these results are doubtful; see the notes after them.", "structure": {"cell": {"a": 12.496, "b": 10.941, "c": 6.461, "beta": 99.42}, "sites": [["Ce", "4e", 0, 0.1249, 0.25], ["H", "8f", 0.1236, 0.4793, 0.4639], ["Cl", "8f", 0.1177, 0.0686, 0.6237], ["Cl", "8f", 0.1312, 0.263, 0.1112], ["Cl", "8f", 0.1273, 0.4049, 0.6204]], "relaxed_in": "r²SCAN+rVV10", "starting_structure": "a calculated one from the Alexandria database"}, "values": {"electron_mass_mₑ": "over 50", "electron_masses_by_direction_mₑ": {"along c": "over 50", "normal to the bc plane": "over 50", "along b": "over 50"}, "electron_density_of_states_mass_mₑ": 46, "effective_density_of_conduction_states_at_300_K_per_cm3": 7.9e+21, "conduction_bottom_at": "zone-boundary point k = (0.5, 0.5, 0)", "distance_to_the_next_conduction_band_eV": 0.0, "hole_mass_mₑ": 8.4, "hole_masses_by_direction_mₑ": {"along b": 5.9, "at 4° from the normal to the bc plane": 10, "at 4° from c": 11}, "hole_density_of_states_mass_mₑ": 9.7, "effective_density_of_valence_states_at_300_K_per_cm3": 7.6e+20, "valence_top_at": "zone-boundary point k = (1, 0, 0)", "distance_to_the_next_valence_band_eV": 0.0}, "ground_state": {"method": "r²SCAN+rVV10", "program": "dft", "energy_above_hull_meV_per_atom": 48, "magnetic_order": "none"}, "notes_on_the_results": {"notes": ["The conduction band comes within 0.02 eV of its bottom at the zone-boundary point k = (1, 0, 0) too.", "Electrons, whose edge lies at the zone-boundary point k = (0.5, 0.5, 0): 400 mₑ along c, 4000 normal to the bc plane and 6200 along b, with a harmonic mean of 1000. Their band comes within 0.02 eV of that edge at the zone-boundary point k = (1, 0, 0), where the gap counts as direct. Their density-of-states mass, with all bands and valleys, is 46.3 mₑ. Two bands meet at the edge, to within 5 meV.", "The gap of these bands, 1.52 eV, is well under HSE06's with spin–orbit coupling, 2.58, so their edges may be other states than the real ones, or have other shapes.", "The conduction band may be cerium's 4f, which r²SCAN misplaces.", "A check of the slopes at some points suggests that the interpolation makes the holes about 13% too heavy."], "on_the_method": {"known_error": "We have no test on bands as narrow as its electrons' and holes', whose masses depend strongly on the functional, and whose real carriers often hop as small polarons."}}, "run_times": {"this_property": ["r²SCAN+rVV10 single point with band energies, 5 runs (18 atoms, 30 k-points): from 6 s (bands at 44 k-points) to 23 s (bands at 320 k-points) on 16 vCPUs, summing to 81 s.", "r²SCAN+rVV10 single point with band energies (18 atoms, 30 k-points, bands at 1 k-point): 16 s on 4 vCPUs (Intel Xeon).", "BoltzTraP2, band interpolation and Boltzmann transport (18 atoms, 23 bands, 467 irreducible k-points): 6 s on 4 vCPUs (AMD EPYC).", "Together these used 23 vCPU-minutes."]}}